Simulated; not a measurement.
{"formula": "AgTiTeO6", "space_group": "C2/c", "property": "effective masses", "method": {"name": "r²SCAN without spin–orbit coupling or phonons, as the bare bands' conductivity masses, averaged over each edge's carriers at 300 K", "program": "The DFT code and BoltzTraP2 26.3.1", "known_error": "We have no test on magnets or on bands as narrow as its holes', whose masses depend strongly on the functional, and whose real carriers often hop as small polarons."}, "notes": ["A carrier's mass is the harmonic mean over directions.", "The distance to the next band is the least at one k-point, among the states within 0.1 eV of the edge.", "The moments are held in their order, which a real crystal may have lost at 300 K. Another order, even of nearly the same energy, can halve or double a heavy mass.", "The remaining notes are on the crystal's structure and ground state.", "r²SCAN can choose the wrong magnetic order, or give one to a crystal that really has none."], "caution": "Some of these results are doubtful; see the notes after them.", "values": {"electron_mass_mₑ": 2.1, "electron_masses_by_direction_mₑ": {"at 17° from [101]": 1.3, "along b": 2.0, "at 18° from [10−1]": 6.8}, "electron_density_of_states_mass_mₑ": 3.1, "effective_density_of_conduction_states_at_300_K_per_cm3": 1.3e+20, "distance_to_the_next_conduction_band_of_its_spin_eV": 0.06, "hole_mass_mₑ": 3.1, "hole_masses_by_direction_mₑ": {"at 19° from the normal to the ab plane": 2.5, "at 19° from a": 3.4, "along b": 3.5}, "hole_density_of_states_mass_mₑ": 4.1, "effective_density_of_valence_states_at_300_K_per_cm3": 2.1e+20, "distance_to_the_next_valence_band_of_its_spin_eV": 0.0}, "structure": {"cell": {"a": 5.06, "b": 9.23, "c": 9.566, "beta": 92.05}, "sites": [["Ag", "4a", 0, 0, 0], ["Ti", "4e", 0, 0.3036, 0.25], ["Te", "4e", 0, 0.6323, 0.25], ["O", "8f", 0.1462, 0.472, 0.3573], ["O", "8f", 0.193, 0.1524, 0.3649], ["O", "8f", 0.1943, 0.2274, 0.8571]], "relaxed_in": "r²SCAN", "starting_structure": "a calculated one from the Alexandria database"}, "ground_state": {"method": "r²SCAN", "program": "dft", "energy_above_hull_meV_per_atom": 28, "magnetic_order": "antiferromagnetic"}, "notes_on_the_results": {"notes": ["The gap of these bands, 0.58 eV, is well under HSE06's, 1.90, so their edges may be other states than the real ones, or have other shapes.", "The magnetic cell is twice as large as the crystal's primitive cell. That folds the bands, so the next band can be the same one, brought from another wavevector.", "The remaining notes are on the crystal's structure and ground state.", "The crystal's relaxation began in space group P-31c with 18 atoms in the primitive cell, and didn't keep that symmetry.", "Against the structure on which the magnetic orders were first compared, the lowest one's relaxation strains the crystal by up to 3.1% and shifts atoms by up to 0.38 Å.", "Without a U, the gap in r²SCAN of a compound with moments on an open d shell can be several times too narrow."]}, "run_times": {"this_property": ["r²SCAN single point with band energies, 9 runs (36 atoms, 384 k-points, spin-polarised): from 1.9 min (bands at 2 k-points) to 4.6 min (bands at 160 k-points) on 16 vCPUs (AMD EPYC), summing to 29 min.", "BoltzTraP2, band interpolation and Boltzmann transport (36 atoms, 10 bands, 545 irreducible k-points): 20 s on 4 vCPUs (Intel Xeon).", "Together these used 7.7 vCPU-hours."]}}